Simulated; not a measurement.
{"formula": "MgMn5P3", "space_group": "Cmcm", "property": "relaxed structure and formation energy", "method": {"name": "r²SCAN", "program": "dft", "known_error": "On magnetic metals in our tests, it missed measured formation enthalpies by 0.08 eV per atom and volumes by 2% on average. Its competing phases and elements may have used any of our builds. Put on one zero, their energies agreed within 0.13 meV per atom in nine of ten, but about one magnetic run in fifty ended in another state."}, "notes": ["The hull is built from a list of measured and predicted phases of these elements, in the same method. Most of those were relaxed by a learned potential and then loosely by DFT, which in a few left the potential's cell as it was.", "In our tests the cohesive energies of 22 transition metals missed by 0.4 eV per atom on average, and a compound carries its elements' errors in proportion.", "The states at the Fermi level are averaged over about 0.1 eV.", "A label such as Mn1 counts that element's sites, in the structure's order.", "Our list of phases has no other structure of this formula, so none was compared.", "r²SCAN can give a metal moments that are too large, or that the real one lacks, and can choose the wrong order.", "r²SCAN's large moments on Mn made several metals' volumes over 5% too large in our tests."], "caution": "Some of these results are doubtful; see the notes after them.", "values": {"formation_energy_eV_per_atom": -0.42, "energy_above_hull_meV_per_atom": 163, "cohesive_energy_eV_per_atom": 3.53, "band_gap_eV": 0.0, "states_at_fermi_level_per_eV_per_atom": 0.29, "unenhanced_sommerfeld_coefficient_mJ_per_K2_per_mol_of_atoms": 0.69, "density_g_per_cm3": 4.72, "volume_Å3_per_atom": 15.32, "magnetic_order": "antiferromagnetic", "kind_of_order_is_decided_in_this_method": true, "net_moment_μB_per_formula_unit": 0.0, "dimensions_of_bonding": 3, "is_polar": false, "nearest_neighbours_Å": {"Mn–P": 2.32, "Mn–Mn": 2.52, "Mg–P": 2.78}, "neighbours": {"Mg": "5 P (1 at 2.78 and 4 at 2.89 Å) and 6 Mn (4 at 3.02 and 2 at 3.10 Å)", "Mn1": "6 Mn (4 at 2.56 and 2 at 2.62 Å), 4 P at 2.56 Å and 2 Mg at 3.10 Å [2 more P at 3.19 Å]", "Mn2": "4 P (1 at 2.32, 1 at 2.38 and 2 at 2.52 Å) and 5 Mn (1 at 2.62, 2 at 2.71 and 2 at 2.79 Å) [MnP₄ tetrahedron, angles 98 to 116°]", "Mn3": "4 P (1 at 2.40, 2 at 2.42 and 1 at 2.44 Å), 5 Mn (1 at 2.52, 2 at 2.56 and 2 at 2.79 Å) and 2 Mg at 3.02 Å", "P1": "6 Mn (2 at 2.38 and 4 at 2.42 Å) and 1 Mg at 2.78 Å", "P2": "7 Mn at 2.32 to 2.56 Å and 2 Mg at 2.89 Å"}, "shortest_distances_of_other_pairs_Å": {"Mg–Mg": 3.8}, "lowest_mixture_of_other_formulas": [{"formula": "Mn2P", "space_group": "Pnma", "share_of_atoms": 0.778, "formation_energy_eV_per_atom": -0.553, "structure_is_by_analogy": true}, {"formula": "Mg3P2", "space_group": "Ia-3", "share_of_atoms": 0.185, "formation_energy_eV_per_atom": -0.824, "structure_is_from": "the Materials Project"}, {"formula": "Mn", "share_of_atoms": 0.037}], "energy_above_that_mixture_meV_per_atom": 163}, "structure": {"cell": {"a": 3.8, "b": 12.853, "c": 11.295}, "sites": [["Mg", "4c", 0, 0.0999, 0.25], ["Mn", "4a", 0, 0, 0], ["Mn", "8f", 0, 0.1968, 0.56], ["Mn", "8f", 0, 0.4461, 0.1385], ["P", "4c", 0, 0.8838, 0.25], ["P", "8f", 0, 0.3773, 0.5593]], "relaxed_in": "r²SCAN", "before_relaxation": {"source": "a guess, made by putting other elements into a known structure and scaling its cell", "space_group": "Cmcm", "cell": {"a": 3.675, "b": 11.956, "c": 11.798}, "sites": [["Mg", "4c", 0, 0.1619, 0.25], ["Mn", "4a", 0, 0, 0], ["Mn", "8f", 0, 0.1977, 0.5678], ["Mn", "8f", 0, 0.4498, 0.1449], ["P", "4c", 0, 0.8847, 0.25], ["P", "8f", 0, 0.3811, 0.5365]]}}, "notes_on_the_results": {"notes": ["DFT reaches this structure both by itself and after a learned potential has taken the relaxation's first steps. No distortion of lower symmetry was looked for, except any that an order of spins or orbitals brings, so the crystal may be unstable against one.", "The crystal's relaxation moved far from the starting structure.", "Through its 5 P, Mg shares edges with 2 Mg and 8 Mn, and corners with 18 Mn. Through its 4 P, Mn1 shares edges with 2 Mg and 8 Mn, and corners with 4 Mg and 8 Mn (Mn–P–Mn 128 to 131°). Through its 4 P, Mn2 shares edges with 1 Mg and 5 Mn, and corners with 5 Mg and 13 Mn (Mn–P–Mn 98 to 158°). Through its 4 P, Mn3 shares edges with 2 Mg and 6 Mn, and corners with 2 Mg and 10 Mn (Mn–P–Mn 104 to 158°).", "The formation energy is relative to hcp Mg, antiferromagnetic δ-Mn (lower in r²SCAN than its usual form) and black P (measured enthalpies usually start from red P or else from white P, which lies higher).", "The Mn₂P in the mixture lies 18 meV per atom below a measured form, which is in space group P-62m (COD 1539073).", "It has no gap, as the valence and conduction bands overlap, by at least 0.32 eV."]}, "run_times": {"relaxation_and_ground_state": ["The learned potential PET-OMat, first guess at the structure, which DFT may not use (18 atoms): 9 s on 4 vCPUs (Intel Xeon).", "r²SCAN single point, 4 runs (18 atoms): from 11 s (40 k-points, spin-polarised) to 26 s (48 k-points, spin-polarised) on 4 vCPUs, summing to 63 s.", "r²SCAN single point, 111 runs (spin-polarised): from 10 s (18 atoms, 192 k-points, light settings) to 88 s (36 atoms, 180 k-points) on 16 vCPUs, summing to 57 min.", "r²SCAN relaxation, 18 runs (spin-polarised): from 12 s (18 atoms, 80 k-points, 2 steps) to 2.1 min (18 atoms, 225 k-points, 9 steps) on 16 vCPUs, summing to 18 min.", "r²SCAN single point with band energies, 3 runs (36 atoms, 162 k-points, spin-polarised): from 28 s (bands at 7 k-points) to 94 s (bands at 87 k-points) on 16 vCPUs, summing to 3.0 min.", "Together these used 21 vCPU-hours."]}}